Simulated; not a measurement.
{"property": "migration barrier, by several methods", "host": "ZrO2", "host_structure": "monoclinic", "defect": "interstitial Pd", "charge": 0, "unpaired_electrons": 0, "definition": "The highest point of the lowest path that was found on which the guest can travel without end in at least one direction, counted from the defect's lowest form (a form is a relaxed local minimum), at a fixed charge and spin. As for diffusion in equilibrium, the path needn't pass through that form, though a guest that starts there has to get out of it first. The guest may take a host atom's site while that atom stays beside it (within 3.3 Å for the lowest form, unless the path has a lower one, and about 4.7 Å on the way, or 0.3 Å more in the larger cell). It leaves out the energy to form the defect, and any trapping at others. That path is r²SCAN's, for travel within the (1 0 0) plane. A rough first look in r²SCAN tried the charges +2, +1 and 0. This one was taken as the lowest of those over part of the gap. It needn't be the stable one at a given Fermi level.", "in_every_method": "The structures are r²SCAN's, in fixed supercells on the host's r²SCAN lattice, and the other methods' values are at those. A method shares the doubts of those that it builds on. There is no zero-point, thermal or spin–orbit term, and the two functionals have no added dispersion term. The values are for supercells with no spin polarisation, and a state with opposite moments on two parts of the defect can be lower.", "check_against_measurements": "The only measured barriers of interstitials in oxides were of H, Li and He in TiO₂, SnO₂ and In₂O₃. The methods agreed far better with each other than with those. The search can miss a lower form or path, which no later method would mend, and a measured barrier can include trapping or be along a harder direction.", "methods": [{"method": "r²SCAN", "program": "dft", "how": "Plane-wave PAW DFT, on the host's r²SCAN lattice, with the supercell fixed and all atoms free. Forms were relaxed from many starts and joined by climbing-image elastic bands, in r²SCAN at 420 eV, in 96 sites with one mean-value k-point. The search then went on from its low forms and hops in 240 sites with the Γ point. In all it took 126 relaxations and 81 bands in r²SCAN. r²SCAN's barrier is from single points on the deciding structures, at 520 eV with one mean-value k-point. Those runs were made earlier, and aren't among the times below.", "known_error": "It missed 5 measured barriers in oxides by 0.42 eV on average (at worst 1.16 too low).", "barrier_eV": 2.36}, {"method": "HSE06", "program": "dft", "how": "r²SCAN's value, plus the change from r²SCAN to HSE06 in self-consistent single points, in 96 sites at 520 eV with one mean-value k-point.", "known_error": "It missed 5 measured barriers in oxides by 0.44 eV on average (at worst 1.17 too low).", "barrier_eV": 2.23}, {"method": "RPA+ on r²SCAN's orbitals", "program": "dft", "how": "r²SCAN's value, plus the change from r²SCAN to exact exchange with random-phase correlation and a local short-range correction, evaluated once on r²SCAN's orbitals. That is for the whole cell of 96 sites at 500 eV, without the cores' correlation, at the one k-point (½, ½, 0).", "known_error": "It missed 5 measured barriers in oxides by 0.47 eV on average (at worst 1.16 too low). Another k-point moved its change by up to 0.24 eV in a test with a small gap, and by 0.03 or less in four others.", "barrier_eV": 2.49, "each_run_with_its_scf": ["26.9 minutes on 32 vCPUs, with 27 GiB", "27.8 minutes on 32 vCPUs, with 27 GiB"]}, {"method": "RPA+ on HSE06's orbitals", "program": "dft", "how": "HSE06's value, plus the change from HSE06 to exact exchange with random-phase correlation and a local short-range correction, evaluated once on HSE06's orbitals. That is for the whole cell of 96 sites at 500 eV, without the cores' correlation, at the one k-point (½, ½, 0).", "known_error": "It missed 5 measured barriers in oxides by 0.47 eV on average (at worst 1.16 too low). Other k-points moved its change by up to 0.05 eV in five hops in Si and Ge.", "barrier_eV": 2.47, "each_run_with_its_scf": ["36.0 minutes on 32 vCPUs, with 40 GiB", "43.8 minutes on 32 vCPUs, with 40 GiB"]}, {"method": "CCSD(T) embedded in RPA+", "program": "dft", "how": "The value in RPA+ on HSE06's orbitals, plus the change when coupled cluster with singles, doubles and perturbative triples replaces it for a region around the defect, in the same cell and at the same k-point. It keeps about 8 to 11 virtual natural orbitals for each occupied one, with an MP2 correction for more. The rest of the crystal stays in RPA+.", "known_error": "It missed 5 measured barriers in oxides by 0.46 eV on average (at worst 1.13 too low). A larger region or more virtual orbitals moved it by up to 0.03 eV in five simple closed-shell hops.", "why_null": "It wasn't run, since a region of whole shells, with all the nearest neighbours of the atoms that change, would have over about 48 occupied orbitals, the limit that was set for these machines' memory.", "barrier_eV": null}], "structures": {"about": "r²SCAN's places in the smaller cell, in Å, of the atoms near the change, at the minimum and then at the saddle, where like atoms are paired by nearness. The saddle needn't lie beside the minimum, so the arrows needn't show a single hop, and an atom's periodic image may be nearer to the guest than the place that is shown.", "unit_cell_ang": [[5.154, 0.0, 0.0], [0.0, 5.226, 0.0], [-0.872, 0.0, 5.259]], "supercell_ang": [[-1.744, 0.0, 10.518], [9.436, 0.0, 5.259], [-0.872, 10.451, 5.259]], "atoms": ["Pd 0.00 0.00 0.00 → 0.48 1.11 -1.07", "O 1.75 0.95 -0.85 → 2.39 0.41 -1.15", "Zr 3.30 2.08 -1.81 → 3.37 2.06 -1.83", "O -0.77 -1.47 1.25 → -0.55 -1.15 1.07", "Zr 2.86 -0.10 0.81 → 2.88 -0.16 0.79", "O -0.65 0.58 -2.52 → -0.84 0.44 -2.58", "Zr 1.11 -0.58 -2.32 → 1.10 -0.80 -2.40", "O -1.33 1.70 0.25 → -1.24 1.59 0.24", "O 2.30 -1.64 -0.65 → 2.19 -1.82 -0.55", "O -0.12 3.17 -1.52 → -0.25 3.30 -1.42", "O 4.05 1.43 0.11 → 4.01 1.53 0.20", "Zr 0.60 2.62 0.44 → 0.59 2.75 0.67", "O 2.16 1.02 -3.47 → 2.18 0.99 -3.57", "O 1.33 1.11 1.85 → 1.31 1.08 1.79", "Zr -2.45 -0.12 0.88 → -2.30 -0.09 0.83", "O 4.46 0.54 -2.52 → 4.60 0.65 -2.64", "O -0.07 -2.17 -1.62 → -0.12 -2.16 -1.57", "Zr -1.87 2.10 -1.80 → -1.96 2.12 -1.81", "O 2.20 3.66 -0.59 → 2.15 3.63 -0.50", "Zr 0.64 -2.73 0.34 → 0.60 -2.74 0.42", "O 2.67 -1.68 -3.28 → 2.72 -1.73 -3.30", "Zr 0.17 -0.56 3.04 → 0.19 -0.53 3.01", "O 1.74 -1.65 2.01 → 1.76 -1.65 2.02", "O -1.56 0.53 2.73 → -1.56 0.52 2.77"]}, "run_times": ["r²SCAN single point, in the DFT code, 2 runs (97 atoms): 13 to 14 s each on 16 vCPUs (AMD EPYC).", "HSE06 single point, in the DFT code, 2 runs (97 atoms): 64 to 81 s each on 16 vCPUs (AMD EPYC).", "RPA+ single point on r²SCAN's orbitals, in the DFT code, 2 runs (97 atoms): 1,616 to 1,669 s each on 32 vCPUs (AMD EPYC).", "RPA+ single point on HSE06's orbitals, in the DFT code, 2 runs (97 atoms): 2,158 to 2,629 s each on 32 vCPUs (AMD EPYC)."]}